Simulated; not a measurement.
{"fragment": "CHCCH(CH)O", "formula": "C4H3O", "face": "Ir(100)", "about": "Part of a network of reactions for the thermal atomic layer deposition of Ir on itself. The slab was cut from the crystal at rev-vdW-DF2's lattice (a = 3.859 Å), and is 7.7 Å thick, with its lowest 60% of atoms held. In rev-vdW-DF2 its surface energy is 22% above that of the lowest face that was tried, (111). In rev-vdW-DF2's tests of this slab with Cl, CO and an adatom, a finer k-mesh than the energies' moved an energy of adsorption by up to 0.009 eV (0.5%), a wider cell (where the site was the same) by 0.02 eV (0.9%), and more held layers by 0.06 eV (3.3%), where the percentages are of those energies' mean size. This face is as it was cut. A real clean Ir(100) takes on a denser, nearly hexagonal top layer, which many adsorbates undo, and which wasn't calculated.", "method": "Plane-wave PAW DFT. rev-vdW-DF2 made the structures and vibrations, from starts that learned potentials proposed, and r²SCAN+rVV10, optB88-vdW and RPBE are single points on those structures. optB88-vdW is close kin to rev-vdW-DF2, so their agreement shows little, and RPBE has no dispersion, so it binds large fragments too weakly. A star marks what is adsorbed. Each fragment is alone in its cell on a clean face, where a film that grows is crowded and rough. Energies are electronic, with no zero-point energy unless they say so. The slab is Ir80, with its lowest 48 atoms held, in a cell of 1.19 nm² by 25 Å, with a dipole correction. Its k-mesh is 2×2 shifted for structures and 3×3 shifted for energies, which are extrapolated from a Gaussian smearing of 0.2 eV. Each energy had a search for lower electronic states. rev-vdW-DF2's also tested for a magnet, and the other methods have spin only where it found one. Free molecules and solids were relaxed in rev-vdW-DF2 too, in cells and meshes of their own, and each method has one cutoff for them and the slab. Atoms count as bonded within 1.22 times the sum of their covalent radii plus 0.1 Å, and hollows of different stacking aren't told apart. Wavenumbers are with the slab held still, so by the reduced mass the stretch of a bond to one of its atoms is too low, by up to about half where that atom is much the lighter.", "search": "The learned potential PET-MAD relaxed 112 starts, which were made by docking it at random sites. It then tried 96 changes to the lowest. Another learned potential relaxed 144 more starts. DFT relaxed 3 of the proposed structures.", "known_errors": ["Against 9 binding energies of H, O and small molecules on Ru, Rh and Ir, derived from measurements, the mean absolute error was 0.33 eV (29% of the mean size) in rev-vdW-DF2, 0.49 (43%) in r²SCAN+rVV10, 0.33 (29%) in optB88-vdW and 0.29 (25%) in RPBE. In rev-vdW-DF2, all of them were too strong. RPBE's error is mostly that of NH₃ and two alkanes, which it binds too weakly or not at all. In rev-vdW-DF2, 7 differences between them of over 0.2 eV (0.61 on average) were 25% off, and 100% had the right sign. So rev-vdW-DF2 missed our pass mark (0.2 eV and 25%, with differences under 50% off and 85% right in sign). Trends between faces are barely tested. No measured case had a halogen, a precursor or a large ligand, or was on Mo or a compound.", "A random 75 early fragments were searched again, about three times as hard and from another seed. In rev-vdW-DF2 that found a state over 0.1 eV lower (3% of a mean formation energy) in 6 of them, by at most 0.8 eV. The larger ones among them had had about 50 to 65 starts on PET-MAD, where later ones have 112."], "first_starts_that_became_something_else_on_PET-MAD": {"CHCC(CH)O* + H*": 13, "CHCCHO* + CH*": 5, "CHCCHCHO*": 3, "CHCH(O)CC* + H*": 3, "others": 12}, "formation_energy_eV": {"reaction": "4 CH4(g) + H2O(g) → CHCCH(CH)O* + 7.5 H2(g)", "rev-vdW-DF2": 3.9, "r²SCAN+rVV10": 4.21, "optB88-vdW": 4.02, "RPBE": 5.81, "range": "1.91 eV, 43% of their mean size (0.31 eV without RPBE)", "signs": "agree"}, "in_rev-vdW-DF2": {"bonded": "C to 2 Ir (×3); O to 2 Ir", "bonds_to_the_slab_Å": {"C1–Ir(s)": [2.13, 2.15], "C3–Ir(s)": [2.05, 2.07], "C6–Ir(s)": [2.06, 2.11], "O8–Ir(s)": [2.11, 2.13]}, "own_bonds_Å": {"C1–H2": 1.1, "C1–C3": 1.45, "C3–C4": 1.54, "C4–H5": 1.1, "C4–C6": 1.53, "C6–H7": 1.1, "C4–O8": 1.47}, "bader_charge_e": -0.94, "bader_charges_e": {"C1": -0.21, "H2": 0.08, "C3": -0.24, "C4": 0.46, "H5": 0.05, "C6": -0.26, "H7": 0.06, "O8": -0.88}, "work_function_eV": {"clean": 5.81, "with_it": 5.18}, "d_band_centre_of_the_bonded_atoms_when_clean_eV": -2.02, "largest_move_of_a_slab_atom_Å": 0.14, "wavenumbers_cm-1": "237 262 324 363 383 461 490 513 553 581 628 745 759 814 885 942 1057 1123 1150 1213 1223 2938 2989 2996", "poses_and_their_eV_above_it_on_the_structures_mesh": [["C to 2 Ir (×3); O to 2 Ir", 0.0], ["C to 2 Ir (×3); O to 2 Ir", 0.1], ["C to 2 Ir (×3); O to 1 Ir", 0.31]], "structure_Å": "C1 0.00 0.00 1.57; H2 0.50 -0.01 2.55; C3 -1.44 0.03 1.45; C4 -2.78 0.09 2.20; H5 -2.79 0.19 3.30; C6 -3.40 -1.19 1.65; H7 -3.46 -2.01 2.39; O8 -3.36 1.31 1.63; Ir(s) 0.72 -1.33 0.07; Ir(s) 0.74 1.36 0.08; Ir(s) -1.99 -1.44 0.10; Ir(s) -1.94 1.48 0.08; Ir(s) -4.73 -1.35 0.09; Ir(s) -4.82 1.39 0.09"}, "run_times": ["a search for a fragment's poses with the learned potential PET-MAD (88 atoms): 688 s on 16 vCPUs (AMD EPYC).", "relaxations with a learned potential, and not DFT (88 atoms): 20 s on one shared H100.", "rev-vdW-DF2 relaxation of a slab, 4 runs (80 to 88 atoms): 58 to 130 s each on 16 vCPUs (AMD EPYC, Intel Xeon).", "rev-vdW-DF2 single point on a slab, with a search for lower electronic states, 3 runs (80 to 88 atoms): 29 to 641 s each on 16 vCPUs (AMD EPYC).", "r²SCAN+rVV10 single point on a slab, with a search for lower electronic states, 2 runs (80 to 88 atoms): 193 to 421 s each on 16 vCPUs (AMD EPYC, Intel Xeon).", "optB88-vdW single point on a slab, with a search for lower electronic states, 2 runs (80 to 88 atoms): 49 to 101 s each on 16 vCPUs (AMD EPYC, Intel Xeon).", "RPBE single point on a slab, with a search for lower electronic states, 2 runs (80 to 88 atoms): 56 to 71 s each on 16 vCPUs (AMD EPYC).", "rev-vdW-DF2 force constants of an adsorbate by finite differences in the DFT code, 2 runs (88 atoms): 650 to 1,621 s each on 16 vCPUs (AMD EPYC, Intel Xeon)."]}